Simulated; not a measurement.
{"formula": "Ba2Ag4Ga3Ge", "space_group": "P-4m2", "property": "electric field gradients and quadrupole couplings", "method": {"name": "r²SCAN", "program": "dft", "known_error": "In our tests on 74 crystals, 83 quadrupole couplings of various elements lay typically 10% from the measured ones, and within 25% four times in five, though small ones can be far off."}, "notes": ["The gradients are for atoms at rest. Vzz is the tensor's principal value of largest size. A coupling is the size of eQVzz/h, for the isotope's tabulated quadrupole moment Q (Stone, IAEA, INDC(NDS)-0833, 2021). A site's number counts its element's sites in the structure's order."], "caution": "Some of these results are doubtful; see the notes after them.", "values": {"sites": {"Ba": {"Vzz_1e21_V_per_m2": -0.79, "asymmetry": 0.34, "isotope": "137Ba", "quadrupole_coupling_size_MHz": 4.5, "highest_NQR_line_MHz": 2.29}, "Ag1": {"Vzz_1e21_V_per_m2": 8.78, "asymmetry": 0.0}, "Ag2": {"Vzz_1e21_V_per_m2": 8.55, "asymmetry": 0.0}, "Ag3": {"Vzz_1e21_V_per_m2": -2.98, "asymmetry": 0.93}, "Ga1": {"Vzz_1e21_V_per_m2": -6.09, "asymmetry": 0.0, "Vzz_axis": "along c", "isotope": "69Ga", "quadrupole_coupling_size_MHz": 25.2, "highest_NQR_line_MHz": 12.6}, "Ga2": {"Vzz_1e21_V_per_m2": -1.04, "asymmetry": 0.48, "Vzz_axis": "along c (towards a neighbouring Ag)", "isotope": "69Ga", "quadrupole_coupling_size_MHz": 4.3, "highest_NQR_line_MHz": 2.23}, "Ge": {"Vzz_1e21_V_per_m2": -9.72, "asymmetry": 0.0, "isotope": "73Ge", "quadrupole_coupling_size_MHz": 46.1, "highest_NQR_line_MHz": 7.68}}}, "structure": {"cell": {"a": 4.722, "c": 10.532}, "sites": [["Ba", "2g", 0, 0.5, 0.2565], ["Ag", "1a", 0, 0, 0], ["Ag", "1b", 0.5, 0.5, 0], ["Ag", "2g", 0, 0.5, 0.6283], ["Ga", "1c", 0.5, 0.5, 0.5], ["Ga", "2g", 0, 0.5, 0.8847], ["Ge", "1d", 0, 0, 0.5]], "relaxed_in": "r²SCAN", "starting_structure": "a calculated one from the Alexandria database"}, "ground_state": {"method": "r²SCAN", "program": "dft", "energy_above_hull_meV_per_atom": 91, "magnetic_order": "none"}, "notes_on_the_results": {"notes": ["By Löwdin's projections, Ga1's p orbital along the axis of Vzz holds 0.82 electrons, and the two across it 0.65 each on average; Ga2's p orbital along the axis of Vzz holds 0.84 electrons, and the two across it 0.80 each on average. These counts move charge from anions to cations, so they compare only between sites with like neighbours, and to about 0.03 electron. In our tests an imbalance of under 0.2 electron followed the gradient poorly.", "At Ba, Ag1, Ag2, Ag3 and Ge, a coarser mesh of k-points may change the gradient by up to a quarter, or by 0.04 × 10²¹ V/m² where it is small.", "Where the asymmetry is near 1, Vzz's sign and axis say little."]}, "run_times": {"this_property": ["r²SCAN single point with electric field gradients (10 atoms, 1,690 k-points): 29 s on 16 vCPUs (AMD EPYC).", "r²SCAN single point with electric field gradients (10 atoms, 768 k-points): 80 s on 4 vCPUs (AMD EPYC).", "r²SCAN single point (10 atoms, 384 k-points): 46 s on 4 vCPUs (AMD EPYC).", "Together these used 16 vCPU-minutes."]}}